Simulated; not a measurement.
{"material": "amorphous SiO₂/largely crystalline HfO₂ with an oxide layer of 75% Ge and 25% Y", "family": "dipole layers between amorphous silica and largely crystalline hafnia", "design": {"dopant": "Ge", "codopant": "Y", "share": 25}, "added_cations_1e14_per_cm2": {"Ge": 5.44, "Y": 1.81}, "method": "Learned potentials made this structure. NEP89 quenched the two films, and PET-MAD relaxed them, and then, with every mass set to 25 u, melted the middle of the stack at 5000 K, held it at 3200 K for 4.5 ps, cooled it to 1400 K in 9 ps and then to 100 K, and relaxed it. r²SCAN at 500 eV (PAW, Γ point, dipole correction) then relaxed it for up to 12 steps, towards 0.12 eV/Å. Atoms tagged 0 stayed where the potentials put them, and those tagged 2 moved as one body. The undoped stacks' and crystalline oxides' values were calculated beforehand in the DFT code, with the same PAW files. A threshold shift is the vacuum step of a blank, which is the same stack with a layer of HfO₂, less this stack's.", "check_against_measurements": "This method missed its check: for six elements, differences between mean shifts were 0.32 V off, where 0.25 was allowed and predicting no change gives 0.44. That supports a large change's direction, and not its size. The other quantities are unchecked. No measured shift was compared for Ge. Measured with Y alone, in other stacks: −0.14 V for 0.1 nm of its oxide, and −0.22 V for 0.7 nm (Zheng et al., IEEE Transactions on Electron Devices, 2022).", "limits": "There is no silicon channel, gate metal or fixed charge, and the layer was put at the interface by hand. The potentials have no explicit long-range electrostatics. PET-MAD's energies favour large dipoles more than r²SCAN's do, so it probably exaggerates differences between layers. The slab's free faces can set its gap. The melt's height is fixed by an assumed volume for each oxide, which the added thickness mostly repeats.", "note": "This is one small glass. Its step scatters from glass to glass by 0.6 to 1.2 V, depending on the layer, so only the mean of many is a prediction. A state's shares are as the DFT code divides it among the atoms, and another division would give other shares.", "zero_of_the_shifts": "The blank only adds HfO₂ to HfO₂, which should shift nothing, yet its vacuum step lies 0.26 ± 0.05 V from that of the stack with no layer, for an unknown cause. So the zero of these shifts is unsure by about that much, and those from the blank were mostly more negative than the measured ones. This layer's mean shift is negative from the blank and positive from the stack with no layer, so the calculation doesn't show which way it moves a threshold.", "threshold_shift_of_all_cells_V": {"mean": -0.084, "standard_error": 0.071, "cells": 126, "mean_from_the_stack_with_no_layer": 0.177}, "r2SCAN": {"vacuum_step_hafnia_less_silica_eV": -2.658, "slab_gap_eV": 2.544, "highest_filled_state_shares": {"Si": 0.05, "O": 0.95, "Hf": 0.0, "Ge": 0.0, "Y": 0.0}, "lowest_empty_state_shares": {"Si": 0.0, "O": 0.43, "Hf": 0.53, "Ge": 0.03, "Y": 0.0}, "threshold_shift_V": 1.266, "largest_force_left_eV_per_angstrom": 0.066, "dopants": {"Ge": {"effective_coordination_number": 4.01, "oxygen_bond_angstrom": 1.766, "share_of_its_oxygens_on_Si": 0.28, "share_of_its_oxygens_on_Hf": 0.64}, "Y": {"effective_coordination_number": 5.4, "oxygen_bond_angstrom": 2.3, "share_of_its_oxygens_on_Si": 0.46, "share_of_its_oxygens_on_Hf": 0.46}}, "Si_O_Si_bridges": 43, "oxygens_on_one_Si": 11, "O_O_bonds": 0}, "structure_from_the_learned_potentials": {"cell_angstrom": [10.5, 10.5, 29.0], "elements": "Si O O O O O O O O O Si Si O Si O O O O O Si O O Si Si Si O O Si O O O O O Si Si Si Si O O O Si O Si O O Si O Si O O O O O O O Si Si O O Si O Si Si O O Si O O O O O Si Hf Hf O Hf Hf O O O Hf O Hf O O O O O O O O O O O Hf Hf O O O O O O O O O O O Hf O O O Hf O Hf Hf O Hf O O Hf O Hf Hf O O Hf O O Hf O O Hf Hf O Hf O O O Hf O Hf O O Hf O Ge O O Ge O O O O O O O O Y O Ge O O Y Ge O Ge Ge", "tags": "01001000000011111010000110011010001111010101011010101011001001100001111011121212221222222221112211222112122112121211121212221112211121211112122111111111111111111111111", "positions_angstrom": [[1.001, 0.464, 6.152], [0.62, 8.786, 9.682], [0.733, 9.462, 5.525], [10.414, 1.648, 5.81], [2.314, 9.677, 11.867], [9.079, 9.995, 8.489], [3.467, 5.588, 7.364], [7.79, 6.24, 5.163], [2.524, 7.428, 5.538], [0.857, 7.606, 7.476], [3.625, 1.691, 6.615], [9.263, 5.832, 5.746], [8.185, 1.24, 12.219], [2.928, 1.686, 16.7], [5.896, 2.649, 12.235], [7.848, 4.035, 12.127], [7.159, 6.478, 11.533], [1.061, 4.887, 7.713], [8.386, 10.272, 14.271], [0.24, 6.236, 8.106], [2.949, 3.075, 7.102], [9.174, 3.035, 7.843], [0.988, 7.881, 5.874], [8.284, 5.316, 11.176], [3.169, 4.444, 11.145], [4.939, 6.402, 5.215], [7.831, 2.153, 5.785], [9.26, 0.334, 13.021], [0.282, 6.22, 9.681], [4.55, 7.909, 7.296], [4.834, 1.746, 10.069], [6.599, 3.22, 7.843], [0.977, 0.293, 7.757], [2.572, 4.368, 7.976], [7.431, 2.512, 11.652], [0.141, 10.218, 9.043], [0.627, 6.239, 11.256], [7.326, 8.939, 10.344], [10.41, 6.859, 5.154], [5.195, 8.262, 11.973], [3.802, 6.824, 6.33], [7.66, 2.382, 10.065], [9.294, 2.764, 6.219], [8.147, 4.814, 9.63], [5.089, 1.95, 5.947], [6.317, 7.752, 10.872], [2.955, 4.197, 9.531], [7.906, 3.385, 8.82], [10.026, 9.595, 12.353], [3.947, 0.714, 7.849], [4.507, 0.514, 12.404], [9.305, 6.053, 7.37], [0.409, 0.456, 10.457], [6.349, 5.993, 7.325], [1.794, 5.174, 11.633], [4.526, 1.946, 11.645], [7.565, 9.588, 8.819], [6.233, 4.165, 5.389], [0.954, 7.67, 11.846], [6.339, 5.727, 5.719], [6.504, 0.295, 8.593], [4.948, 0.484, 9.065], [0.782, 9.289, 11.271], [2.498, 0.951, 5.704], [7.126, 8.416, 7.8], [6.422, 2.822, 6.256], [9.533, 4.225, 5.494], [9.687, 5.707, 11.812], [5.608, 7.11, 9.58], [3.267, 2.923, 11.837], [4.408, 9.679, 9.862], [5.906, 7.376, 8.031], [1.372, 2.935, 19.689], [8.613, 1.646, 18.84], [6.909, 8.398, 16.32], [8.788, 7.024, 23.418], [6.02, 6.96, 18.019], [1.784, 8.278, 21.833], [3.034, 7.021, 19.749], [1.787, 0.304, 22.028], [3.537, 9.691, 22.317], [5.286, 8.279, 21.835], [8.813, 5.278, 19.643], [0.04, 5.874, 23.841], [3.536, 3.068, 23.788], [8.787, 5.552, 22.032], [0.037, 8.314, 23.79], [5.285, 3.028, 21.832], [7.033, 3.066, 23.787], [7.036, 8.317, 23.793], [3.538, 0.628, 23.842], [5.402, 9.087, 18.31], [3.327, 4.096, 20.031], [8.653, 10.114, 18.314], [3.537, 4.439, 22.317], [0.037, 9.689, 22.32], [9.538, 5.647, 16.153], [3.748, 8.761, 14.824], [0.037, 3.066, 23.786], [7.036, 0.627, 23.846], [1.787, 3.029, 21.832], [7.091, 9.585, 20.294], [9.438, 8.159, 16.152], [3.538, 5.877, 23.844], [4.357, 7.348, 16.798], [8.786, 8.279, 21.835], [5.289, 0.303, 22.028], [8.388, 3.868, 16.387], [4.929, 5.323, 18.552], [5.286, 5.553, 22.028], [1.412, 8.505, 17.726], [7.036, 9.689, 22.322], [6.412, 3.186, 17.638], [1.788, 7.024, 23.415], [5.496, 3.28, 19.48], [10.38, 0.204, 16.039], [8.368, 10.121, 16.206], [8.786, 0.302, 22.032], [4.184, 2.554, 16.161], [5.287, 1.774, 23.415], [7.475, 6.998, 19.425], [8.787, 1.775, 23.417], [5.286, 7.024, 23.418], [7.035, 5.878, 23.842], [4.438, 1.655, 19.085], [5.35, 0.026, 19.733], [6.848, 1.633, 19.776], [0.037, 0.627, 23.842], [1.788, 1.776, 23.415], [0.145, 4.462, 20.19], [0.09, 9.326, 20.214], [1.932, 8.652, 19.686], [7.035, 4.44, 22.317], [10.43, 1.67, 19.646], [0.038, 4.44, 22.316], [7.459, 6.335, 14.29], [7.066, 4.427, 20.213], [2.086, 2.354, 17.894], [8.762, 8.614, 19.679], [1.79, 5.554, 22.025], [0.497, 6.69, 17.096], [3.533, 8.318, 23.787], [8.786, 3.028, 21.833], [5.001, 9.395, 16.342], [4.216, 5.688, 14.482], [3.204, 5.527, 18.943], [7.245, 5.831, 16.951], [10.135, 3.269, 15.609], [5.91, 2.318, 16.187], [3.445, 9.825, 20.186], [1.857, 5.354, 17.847], [10.407, 1.39, 13.526], [3.369, 0.083, 16.865], [1.756, 7.143, 15.481], [4.517, 5.161, 11.608], [8.934, 3.767, 18.346], [6.808, 3.338, 15.07], [5.902, 5.072, 13.281], [8.393, 1.704, 16.827], [8.161, 6.923, 15.723], [6.185, 0.548, 16.091], [1.979, 1.481, 15.362], [1.661, 9.451, 15.719], [3.509, 6.997, 15.241], [9.924, 6.894, 18.881], [0.234, 1.738, 15.181], [4.007, 9.545, 11.57]]}, "structure_after_r2SCAN": {"cell_angstrom": [10.5, 10.5, 29.0], "elements": "Si O O O O O O O O O Si Si O Si O O O O O Si O O Si Si Si O O Si O O O O O Si Si Si Si O O O Si O Si O O Si O Si O O O O O O O Si Si O O Si O Si Si O O Si O O O O O Si Hf Hf O Hf Hf O O O Hf O Hf O O O O O O O O O O O Hf Hf O O O O O O O O O O O Hf O O O Hf O Hf Hf O Hf O O Hf O Hf Hf O O Hf O O Hf O O Hf Hf O Hf O O O Hf O Hf O O Hf O Ge O O Ge O O O O O O O O Y O Ge O O Y Ge O Ge Ge", "tags": "01001000000011111010000110011010001111010101011010101011001001100001111011121212221222222221112211222112122112121211121212221112211121211112122111111111111111111111111", "positions_angstrom": [[1.001, 0.464, 6.152], [0.646, 8.793, 9.669], [0.733, 9.462, 5.525], [10.414, 1.648, 5.81], [2.306, 9.674, 11.864], [9.079, 9.995, 8.489], [3.467, 5.588, 7.364], [7.79, 6.24, 5.163], [2.524, 7.428, 5.538], [0.857, 7.606, 7.476], [3.625, 1.691, 6.615], [9.263, 5.832, 5.746], [8.15, 1.245, 12.23], [2.863, 1.717, 16.673], [5.876, 2.656, 12.233], [7.827, 4.039, 12.128], [7.151, 6.48, 11.54], [1.061, 4.887, 7.713], [8.37, 10.271, 14.259], [0.24, 6.236, 8.106], [2.949, 3.075, 7.102], [9.174, 3.035, 7.843], [0.988, 7.881, 5.874], [8.278, 5.318, 11.177], [3.135, 4.429, 11.135], [4.939, 6.402, 5.215], [7.831, 2.153, 5.785], [9.237, 0.317, 12.985], [0.248, 6.231, 9.684], [4.55, 7.909, 7.296], [4.832, 1.74, 10.072], [6.599, 3.22, 7.843], [0.977, 0.293, 7.757], [2.572, 4.368, 7.976], [7.41, 2.519, 11.645], [0.139, 10.217, 9.038], [0.609, 6.235, 11.254], [7.333, 8.942, 10.348], [10.41, 6.859, 5.154], [5.203, 8.276, 11.971], [3.802, 6.824, 6.33], [7.657, 2.38, 10.066], [9.294, 2.764, 6.219], [8.142, 4.811, 9.636], [5.089, 1.95, 5.947], [6.321, 7.76, 10.87], [2.947, 4.185, 9.53], [7.906, 3.385, 8.82], [9.998, 9.568, 12.337], [3.947, 0.714, 7.849], [4.49, 0.515, 12.408], [9.305, 6.053, 7.37], [0.378, 0.45, 10.463], [6.349, 5.993, 7.325], [1.768, 5.162, 11.631], [4.513, 1.943, 11.638], [7.565, 9.588, 8.819], [6.233, 4.165, 5.389], [0.944, 7.666, 11.842], [6.339, 5.727, 5.719], [6.504, 0.295, 8.593], [4.948, 0.483, 9.06], [0.775, 9.29, 11.257], [2.498, 0.951, 5.704], [7.126, 8.416, 7.8], [6.422, 2.822, 6.256], [9.533, 4.225, 5.494], [9.676, 5.7, 11.829], [5.615, 7.111, 9.584], [3.25, 2.915, 11.835], [4.41, 9.68, 9.866], [5.906, 7.376, 8.031], [1.313, 2.982, 19.665], [8.557, 1.671, 18.818], [6.841, 8.428, 16.294], [8.713, 7.023, 23.412], [5.955, 7.01, 17.996], [1.709, 8.278, 21.828], [2.962, 7.046, 19.736], [1.712, 0.303, 22.023], [3.462, 9.69, 22.312], [5.211, 8.278, 21.83], [8.732, 5.3, 19.616], [-0.035, 5.874, 23.836], [3.461, 3.067, 23.783], [8.712, 5.551, 22.026], [-0.038, 8.313, 23.785], [5.21, 3.027, 21.827], [6.958, 3.066, 23.782], [6.961, 8.316, 23.788], [3.463, 0.626, 23.836], [5.34, 9.134, 18.281], [3.263, 4.128, 20.034], [8.589, 10.142, 18.312], [3.462, 4.438, 22.312], [-0.038, 9.688, 22.314], [9.492, 5.673, 16.166], [3.674, 8.792, 14.805], [-0.038, 3.065, 23.781], [6.961, 0.626, 23.841], [1.712, 3.028, 21.827], [7.019, 9.608, 20.292], [9.372, 8.188, 16.174], [3.462, 5.876, 23.839], [4.276, 7.391, 16.792], [8.711, 8.278, 21.83], [5.214, 0.302, 22.022], [8.321, 3.904, 16.347], [4.862, 5.362, 18.533], [5.211, 5.552, 22.023], [1.332, 8.538, 17.727], [6.961, 9.688, 22.316], [6.323, 3.218, 17.614], [1.713, 7.023, 23.41], [5.44, 3.302, 19.448], [10.32, 0.253, 16.049], [8.305, 10.155, 16.187], [8.711, 0.302, 22.027], [4.123, 2.574, 16.129], [5.212, 1.773, 23.41], [7.398, 7.03, 19.417], [8.712, 1.774, 23.412], [5.211, 7.023, 23.412], [6.96, 5.877, 23.836], [4.351, 1.686, 19.103], [5.276, 0.048, 19.718], [6.781, 1.652, 19.737], [-0.038, 0.626, 23.837], [1.713, 1.775, 23.41], [0.055, 4.476, 20.189], [0.013, 9.344, 20.217], [1.853, 8.671, 19.679], [6.96, 4.439, 22.312], [10.382, 1.711, 19.614], [-0.037, 4.439, 22.311], [7.43, 6.302, 14.302], [6.994, 4.447, 20.209], [2.024, 2.389, 17.866], [8.688, 8.64, 19.666], [1.714, 5.553, 22.02], [0.437, 6.716, 17.097], [3.458, 8.317, 23.782], [8.711, 3.027, 21.828], [4.934, 9.429, 16.304], [4.2, 5.735, 14.481], [3.146, 5.552, 18.935], [7.199, 5.874, 16.966], [10.038, 3.283, 15.54], [5.848, 2.344, 16.156], [3.375, 9.829, 20.182], [1.774, 5.361, 17.875], [10.399, 1.354, 13.493], [3.302, 0.115, 16.846], [1.7, 7.165, 15.496], [4.478, 5.16, 11.6], [8.85, 3.795, 18.321], [6.744, 3.365, 15.046], [5.858, 5.08, 13.236], [8.309, 1.736, 16.816], [8.11, 6.95, 15.715], [6.121, 0.575, 16.067], [1.913, 1.513, 15.342], [1.589, 9.482, 15.718], [3.448, 7.029, 15.22], [9.865, 6.918, 18.895], [0.175, 1.761, 15.138], [4.0, 9.546, 11.563]]}, "run_times": ["melt and quench of 2 cells with the learned potential PET-MAD, 64 runs (167 atoms): 2,322 to 6,673 s each on 4 vCPUs (AMD EPYC, Intel Xeon).", "r²SCAN relaxation, 127 runs (167 atoms): 107 to 737 s each on 16 vCPUs (AMD EPYC, Intel Xeon).", "HSE06 single point, 4 runs (167 atoms): 471 to 529 s each on 16 vCPUs (AMD EPYC)."]}